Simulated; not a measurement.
{"formula": "InGa", "space_group": "P2_1/m", "property": "relaxed structure and formation energy", "method": {"name": "r²SCAN", "program": "dft", "known_error": "On alloys and other crystals with few anions or none in our tests, it missed measured formation enthalpies by 0.05 eV per atom and volumes by 1.5% on average. Its competing phases and elements may have used any of our builds. Put on one zero, their energies agreed within 0.13 meV per atom in nine of ten, but about one magnetic run in fifty ended in another state."}, "notes": ["A learned potential took the relaxation's first steps, and DFT finished it. No distortion of lower symmetry was looked for, except any that an order of spins or orbitals brings, so the crystal may be unstable against one.", "The hull is built from a list of measured and predicted phases of these elements, in the same method. Most of those were relaxed by a learned potential and then loosely by DFT, which in a few left the potential's cell as it was.", "The states at the Fermi level are averaged over about 0.1 eV.", "The formation energy is relative to tetragonal In and α-Ga."], "values": {"formation_energy_eV_per_atom": 0.048, "energy_above_hull_meV_per_atom": 58, "cohesive_energy_eV_per_atom": 2.57, "band_gap_eV": 0.0, "states_at_fermi_level_per_eV_per_atom": 0.35, "unenhanced_sommerfeld_coefficient_mJ_per_K2_per_mol_of_atoms": 0.83, "density_g_per_cm3": 6.82, "volume_Å3_per_atom": 22.46, "magnetic_order": "none", "dimensions_of_bonding": 3, "is_polar": false, "nearest_neighbours_Å": {"Ga–Ga": 2.74, "In–Ga": 2.92}, "neighbours": {"In": "6 Ga at 2.92 to 3.06 Å and 4 In (2 at 3.35 and 2 at 3.62 Å)", "Ga": "2 Ga at 2.74 Å and 6 In at 2.92 to 3.06 Å"}, "lowest_mixture_of_other_formulas": [{"formula": "In", "space_group": "Cmce", "share_of_atoms": 0.5, "formation_energy_eV_per_atom": -0.019, "lies_below_the_elements_reference": true, "structure_is_by_analogy": true}, {"formula": "Ga", "share_of_atoms": 0.5}], "energy_above_that_mixture_meV_per_atom": 58}, "structure": {"cell": {"a": 4.499, "b": 3.624, "c": 5.841, "beta": 109.33}, "sites": [["In", "2e", 0.211, 0.25, 0.3082], ["Ga", "2e", 0.3295, 0.25, 0.8323]], "relaxed_in": "r²SCAN", "before_relaxation": {"source": "a calculated one from the Alexandria database", "space_group": "P2_1/m", "cell": {"a": 5.056, "b": 3.349, "c": 5.817, "beta": 108.83}, "sites": [["In", "2e", 0.1794, 0.25, 0.2898], ["Ga", "2e", 0.3495, 0.25, 0.8187]]}}, "notes_on_the_results": {"notes": ["Another structure of this formula, one from Alexandria in space group P2_1/m too, with much the same sites, lies 13 meV per atom above the crystal.", "No moments survive from a start with parallel spins."]}, "run_times": {"relaxation_and_ground_state": ["The learned potential PET-MAD, first guess at the structure, which DFT may not use (4 atoms): 13 s on 4 vCPUs (Intel Xeon).", "r²SCAN single point, 3 runs (4 atoms): from 6 s (336 k-points, light settings) to 10 s (336 k-points, spin-polarised, light settings) on 4 vCPUs (AMD EPYC), summing to 24 s.", "r²SCAN relaxation (4 atoms, 420 k-points, 12 steps): 28 s on 4 vCPUs (AMD EPYC).", "r²SCAN relaxation (4 atoms, 2,340 k-points, 9 steps): 39 s on 16 vCPUs (AMD EPYC).", "r²SCAN single point with band energies (4 atoms, 490 k-points, bands at 654 k-points): 8 s on 16 vCPUs (AMD EPYC).", "Together these used 17 vCPU-minutes."]}}